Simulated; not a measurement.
{"formula": "CsMnF4", "space_group": "P4/n", "property": "band gap", "method": {"name": "HSE06, without phonons or spin–orbit coupling", "program": "dft", "known_error": "In our tests on 44 magnetic insulators of 3d metals, HSE06 missed the measured gap, mostly an edge of absorption, by 0.7 eV on average, and was usually too wide."}, "notes": ["The least direct gap is taken within one spin.", "HSE06's band edges were sought on its k-mesh, at points where the ground state's bands lie at or near their edges, and where its own levels pointed to a narrower gap. So a place that symmetry doesn't fix is usually taken from those bands, and is only rough.", "Excitations within a partly filled d shell can absorb light far below this gap.", "Coordinates of k are in the reciprocal axes of the conventional cell.", "The remaining notes are on the crystal's structure and ground state.", "r²SCAN+U can choose the wrong magnetic order, or give one to a crystal that really has none."], "caution": "The crystal's structure or ground state is in some doubt; see the notes after the results.", "values": {"band_gap_eV": 3.66, "gap_type": "indirect", "valence_top_at": "Z", "conduction_bottom_at": "near k = (0.29, 0.04, 0.04)", "least_direct_gap_eV": 3.74, "least_direct_gap_at": "Γ", "sizes_of_the_largest_moments_within_atomic_spheres_μB": {"Mn": 3.28}}, "measured": ["Measured: ordered moment 4 μB (for Mn, 2.2 K, neutron powder diffraction)."], "structure": {"origin_choice": 2, "cell": {"a": 7.973, "c": 6.333}, "sites": [["Cs", "2a", 0.25, 0.75, 0], ["Cs", "2c", 0.25, 0.25, 0.0574], ["Mn", "4e", 0, 0, 0.5], ["F", "8g", 0.0033, 0.7324, 0.5517], ["F", "8g", 0.0253, 0.4653, 0.784]], "relaxed_in": "r²SCAN+U (U = 1.7 eV on Mn)", "starting_structure": "a calculated one from the Materials Project"}, "ground_state": {"method": "r²SCAN+U", "program": "dft", "energy_above_hull_meV_per_atom": 0, "band_gap_eV": 1.99, "magnetic_order": "ferromagnetic", "kind_of_order_is_decided_in_this_method": false}, "notes_on_the_results": {"notes": ["Both edges belong to the majority spin.", "The remaining notes are on the crystal's structure and ground state.", "The magnetic order is undecided, since the lowest states are too close to rank with confidence.", "The gap depends on the order: in r²SCAN+U and on the same k-points, another state, with opposed spins and no net moment, has a gap that is 0.09 eV wider."]}, "run_times": {"this_property": ["HSE06 single point with band energies (24 atoms, 16 k-points, bands at 2 k-points, spin-polarised): 65 s on 16 vCPUs (AMD EPYC)."]}}